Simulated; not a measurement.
{"formula": "RbTl2NpCl8", "space_group": "P2/m", "property": "band gap", "method": {"name": "HSE06, without phonons or spin–orbit coupling", "program": "dft", "known_error": "We have no test on such magnets, and in our tests on four magnetic dioxides of actinides HSE06 missed the measured gap by 0.3 eV on average."}, "notes": ["The least direct gap is taken within one spin.", "Spin–orbit coupling, which is left out, may narrow or close this gap.", "In our tests on 202 insulators with thallium, it took 0.15 eV off the gap in the median, and up to 1.0.", "HSE06 with spin–orbit coupling isn't set up here for magnets.", "Coordinates of k are in the reciprocal axes of the conventional cell.", "The remaining notes are on the crystal's structure and ground state.", "A partly filled 5f shell has several states in r²SCAN, and a calculation can end in one that is up to 0.1 eV per atom above the lowest, with another gap and another ranking of the magnetic orders.", "The ground state's moments on neptunium are the spins alone, without the orbital moments that spin–orbit coupling brings. The real moments on neptunium, and their order, may be quite different, or they may vanish.", "r²SCAN+rVV10 can give a metal moments that are too large, or that the real one lacks, and can choose the wrong order."], "caution": "The crystal's structure or ground state is in some doubt; see the notes after the results.", "values": {"band_gap_eV": 0.23, "gap_type": "indirect", "valence_top_at": "zone-boundary point k = (0.5, 0.5, −0.5)", "conduction_bottom_at": "zone-boundary point k = (0.5, 0, 0)", "least_direct_gap_eV": 0.4, "least_direct_gap_at": "zone-boundary point k = (0.5, 0.5, −0.5)", "band_gap_with_spin_orbit_eV": null}, "structure": {"cell": {"a": 5.797, "b": 9.474, "c": 7.16, "beta": 109.31}, "sites": [["Rb", "1a", 0, 0, 0], ["Tl", "2l", 0.5, 0.2361, 0.5], ["Np", "1b", 0, 0.5, 0], ["Cl", "2m", 0.5824, 0, 0.2815], ["Cl", "2n", 0.4547, 0.5, 0.2236], ["Cl", "4o", 0.0432, 0.2977, 0.7663]], "relaxed_in": "r²SCAN+rVV10", "starting_structure": "a calculated one from the Alexandria database"}, "ground_state": {"method": "r²SCAN+rVV10", "program": "dft", "energy_above_hull_meV_per_atom": 110, "band_gap_eV": 0.0, "band_gap_with_spin_orbit_eV": 0.0, "magnetic_order": "ferromagnetic", "kind_of_order_is_decided_in_this_method": false}, "notes_on_the_results": {"notes": ["Both edges belong to the majority spin.", "The remaining notes are on the crystal's structure and ground state.", "The crystal's relaxation moved far from the starting structure.", "The crystal's strongest bonds, judged by their lengths, formed layers before its relaxation, and now form a three-dimensional network.", "The magnetic order is undecided, since the lowest states are too close to rank with confidence.", "r²SCAN puts the filled 5f levels of neptunium too high and the empty ones too low, which can close a gap, and then makes its magnetic order unreliable. Such salts are usually insulators, so the real crystal may well have a gap."]}, "run_times": {"this_property": ["HSE06 single point with band energies, 2 runs (12 atoms, 40 k-points, spin-polarised): 20 min (bands at 7 k-points) and 36 min (bands at 5 k-points) on 16 vCPUs (Intel Xeon).", "HSE06 single point with band energies (12 atoms, 40 k-points, bands at 7 k-points, spin-polarised): 5.1 min on 32 vCPUs (Intel Xeon).", "PBEsol+U single point, 3 runs (12 atoms, 8 k-points, spin-polarised): 34 s to 3.3 min each on 4 vCPUs (Intel Xeon), summing to 5.6 min.", "PBEsol+U search for the lowest filling of the orbitals (12 atoms, 8 k-points, spin-polarised, light settings): 3.9 min on 4 vCPUs (Intel Xeon).", "Together these used 18 vCPU-hours."]}}